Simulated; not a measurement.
{"formula": "Ti5Ge2.25Si0.75", "space_group": "P6_3/mcm", "property": "random alloy", "of": {"alloy": "Ti5(Ge1-xSix)3", "x": 0.25}, "method": {"name": "r²SCAN on a special quasirandom cell of 64 atoms, at 0 K and without the entropy of mixing", "program": "The DFT code, and icet 4.0 for the arrangement", "known_error": "We have no test on such alloys, and in our tests on eight alloys of two metals, the mixing energy missed the measured or fitted one by 17 meV per atom on average, and by 48 in Cu–Au."}, "notes": ["Neither end member was found to have moments, and the cell was calculated without spin.", "The distances are means over each shared site's 11 nearest atoms.", "The formation energy is relative to ω-Ti (lower in r²SCAN than its usual form), diamond Ge and diamond Si."], "values": {"mixing_energy_meV_per_atom": -0.3, "interaction_parameter_eV_per_shared_site": -0.005, "formation_energy_eV_per_atom": -0.763, "density_g_per_cm3": 5.55, "volume_Å3_per_atom": 15.85, "volume_above_vegards_law_percent": 0.0, "mean_nearest_neighbour_distances_Å": {"Ti–Ge": 2.68, "Ti–Si": 2.65, "Ge–Ge": 3.08, "Ge–Si": 3.07, "Si–Si": 3.03}}, "structure": {"cell": {"a": 7.521, "c": 5.176}, "sites": [["Ti", "4d", "1/3", "2/3", 0], ["Ti", "6g", 0.251, 0, 0.25], [{"Ge": 0.75, "Si": 0.25}, "6g", 0.6103, 0, 0.25]], "relaxed_in": "r²SCAN", "starting_structure": "one between the relaxed Ti5Ge3 and Ti5Si3, both begun in the structure of Ti5Ge3, which is a measured one from the Crystallography Open Database"}, "ground_state": {"method": "r²SCAN", "program": "dft", "energy_above_hull_meV_per_atom": 0}, "notes_on_the_results": {"notes": ["The mixing energy takes the end members on the cell's own k-points, and would be −0.3 meV per atom with them on their usual meshes. In our tests on small cells of metals, the k-points left errors of up to 4 meV per atom in the mixing energy.", "The structure is the supercell's average, in Ti5Ge3's symmetry, and the atoms lie up to 0.06 Å from its sites. A learned potential took the relaxation's first steps, and DFT finished it."]}, "run_times": {"this_property": ["r²SCAN single point, 10 runs (16 atoms): from 8 s (175 k-points, light settings) to 38 s (175 k-points, spin-polarised, light settings) on 4 vCPUs (AMD EPYC), summing to 3.4 min.", "r²SCAN single point, 3 runs (spin-polarised, light settings): from 9 s (16 atoms, 175 k-points) to 50 s (32 atoms, 100 k-points) on 16 vCPUs (AMD EPYC), summing to 96 s.", "r²SCAN relaxation (16 atoms, 175 k-points, 5 steps): 8 s on 16 vCPUs (AMD EPYC).", "r²SCAN single point with band energies (16 atoms, 216 k-points, bands at 104 k-points): 13 s on 16 vCPUs (AMD EPYC).", "The learned potential PET-MAD, first guess at the structure, which DFT may not use (16 atoms): 15 s on 4 vCPUs (AMD EPYC).", "r²SCAN single point, 10 runs (16 atoms): from 8 s (175 k-points, light settings) to 54 s (175 k-points, spin-polarised, light settings) on 4 vCPUs (AMD EPYC), summing to 3.3 min.", "r²SCAN single point, 6 runs: from 8 s (16 atoms, 175 k-points, spin-polarised, light settings) to 3.0 min (64 atoms, 112 k-points) on 16 vCPUs (AMD EPYC), summing to 5.8 min.", "r²SCAN relaxation, 3 runs: from 8 s (16 atoms, 200 k-points, 5 steps) to 3.4 min (64 atoms, 48 k-points, 4 steps) on 16 vCPUs (AMD EPYC), summing to 3.7 min.", "r²SCAN single point with band energies (16 atoms, 216 k-points, bands at 104 k-points): 15 s on 16 vCPUs (AMD EPYC).", "The learned potential PET-MAD, relaxations of the shaken end members, with the choice of their supercell (64 atoms): 23 s on 4 vCPUs (Intel Xeon).", "icet and the learned potential PET-MAD, search for a special quasirandom structure, and its relaxation to start DFT from (64 atoms): 25 s on 4 vCPUs (Intel Xeon).", "Together these used 3.6 vCPU-hours.", "Its runs, timed or not, include those on its pure end members."]}}